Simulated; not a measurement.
{"formula": "Ti3Ru2Sn3", "space_group": "P-62m", "property": "Bader charges", "method": {"name": "r²SCAN, with Bader's analysis of the density", "program": "our DFT code", "known_error": "In our tests on over 100 crystals, our DFT code's and VASP's mean charges of an element differed by 0.01 e in the median, and by about 0.3 e at most, in perchlorates, where our DFT code's match a calculation with all the electrons."}, "notes": ["A Bader charge is not an oxidation state: in a salt it's usually smaller, and in an alloy it also counts how the atoms share the space.", "Our own script averages the atoms' charges, and gives any maximum of the density on a bond between two like atoms of a non-metal or metalloid to those atoms.", "Electrons between the atoms, as in an electride, count as an atom's unless the density has a maximum there.", "The values leave out spin–orbit coupling.", "The remaining notes are on the crystal's structure and ground state.", "r²SCAN puts grey tin, the reference for Sn, about 0.1 eV per atom too far below white tin, the metal (against the real difference in Mehl et al., arXiv:2010.07168). So a metal's formation energy can be about 0.1 eV too high for each Sn atom, as our fit to measured intermetallics also finds, with a wide scatter. That changes its energy above the hull only where elemental Sn is a competing phase."], "values": {"mean_charges_e": {"Ti": 1.34, "Ru": -1.42, "Sn": -0.39}, "mean_basin_volumes_Å3": {"Ti": 10.6, "Ru": 20.8, "Sn": 22.8}}, "structure": {"cell": {"a": 7.291, "c": 3.082}, "sites": [["Ti", "3f", 0.4014, 0, 0], ["Ru", "2d", "1/3", "2/3", 0.5], ["Sn", "3g", 0.747, 0, 0.5]], "relaxed_in": "r²SCAN", "starting_structure": "a calculated one from the Alexandria database"}, "ground_state": {"method": "r²SCAN", "program": "our DFT code", "energy_above_hull_meV_per_atom": 99, "magnetic_order": "none"}, "run_times": {"this_property": ["Our DFT code, r²SCAN single point with Bader charges (8 atoms, 784 k-points): 61 s on 4 vCPUs (Intel Xeon)."]}}